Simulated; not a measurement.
{"formula": "NpAs", "space_group": "Fm-3m", "property": "orbital make-up of the electronic states", "method": {"name": "r²SCAN, with Löwdin's projections of the states", "program": "our DFT code", "known_error": "In our tests on 61 crystals, our DFT code and VASP agreed within 0.05 eV on a centre and 1 point on a share nine times in ten, but another choice of orbitals often changes a share by 10 to 60% of itself, and typically moves a centre by 0.1 eV, or by 0.3 for an early metal's d and 0.7 for a metal's p."}, "notes": ["Our DFT code projects the states on free atoms' orbitals, made orthogonal by Löwdin's method, and our own script averages over energy, so counts and shares are approximate.", "A shell's centre is the mean energy of the middle 80% of its filled states, over all its element's atoms, and its marks are the means around their 10% and 90% points. Its count includes its share of the bonds, so a formally empty shell has one too.", "Energies are from the Fermi level, and states are counted down to −12 eV, or −17 for Np 6d, As 4s and As 4p. A shell may have gaps between its marks, so its centre is a mean and needn't be a level. Weight in a distant band can pull a mark far out, and the centre too.", "In reality the 5f states of Np are much changed by spin–orbit coupling and by correlation, which are left out, so their figures are only a rough guide.", "Densities of states are of both spins, and are converged to about 5%, except beside narrow peaks and in dips. Those at the Fermi level are averaged over about 0.1 eV, so beside a steep edge they take in its tail.", "The rest of the states lies in shells that aren't named, such as most elements' outer s, or in no orbital, as between the atoms. Most metals' empty p shells aren't projected on, so their neighbours' counts and shares take in part of that weight.", "The d shell of Np is wide enough to take in part of the neighbours' states, so its weight in the filled states and at the Fermi level can be too high.", "The remaining notes are on the crystal's structure and ground state.", "A partly filled 5f shell has several states in r²SCAN, and a calculation can end in one that is up to 0.1 eV per atom above the lowest, with another gap and another ranking of the magnetic orders. In our tests, r²SCAN's volumes for metals with moments on uranium, plutonium or americium ran from 6% too small to 15% too large.", "The ground state's moments on neptunium are the spins alone, without the orbital moments that spin–orbit coupling brings. The real moments on neptunium, and their order, may be quite different, and in many such metals they vanish.", "DFT can miss strong correlation in the 5f bands of neptunium, so the real states at the Fermi level may be quite different.", "r²SCAN can give a metal moments that are too large, or that the real one lacks, and can choose the wrong order."], "caution": "The crystal's structure or ground state is in some doubt; see the notes after the results.", "structure": {"cell": {"a": 5.955}, "sites": [["Np", "4a", 0, 0, 0], ["As", "4b", 0.5, 0.5, 0.5]], "relaxed_in": "r²SCAN", "starting_structure": "a measured one from the Crystallography Open Database"}, "values": {"filled_shells": {"Np 6d": {"electrons_per_atom": 2.2, "centre_eV": null, "lower_mark_eV": null, "upper_mark_eV": -0.9}, "Np 5f": {"electrons_per_atom": 4.1, "centre_eV": -0.9, "lower_mark_eV": -1.8, "upper_mark_eV": -0.5}, "As 4s": {"electrons_per_atom": 1.4, "centre_eV": -10.43, "lower_mark_eV": -10.9, "upper_mark_eV": -9.7}, "As 4p": {"electrons_per_atom": 3.6, "centre_eV": -2.49, "lower_mark_eV": -3.8, "upper_mark_eV": -1.6}}, "states_at_the_fermi_level_per_eV_per_atom": 0.13, "mean_states_per_eV_per_atom_in_ranges_from_the_fermi_level": {"−1.5 to 0 eV": 1.42, "−0.3 to 0 eV": 0.23, "0 to 0.3 eV": 0.17, "0 to 1.5 eV": 1.25}, "shares_at_the_fermi_level_percent": {"Np 6d": 52, "Np 5f": 35, "As 4p": 11, "the rest": 2}, "states_at_the_fermi_level_per_eV_per_atom_of_its_element": {"Np 6d": 0.14, "Np 5f": 0.094, "As 4s": 0.001, "As 4p": 0.03}}, "ground_state": {"method": "r²SCAN", "program": "our DFT code", "energy_above_hull_meV_per_atom": 0, "magnetic_order": "ferromagnetic", "kind_of_order_is_decided_in_this_method": false}, "notes_on_the_results": {"notes": ["Part of Np 6d lies far down, among the s bands, which pull its lower mark down to −9.7 eV, and can pull its centre too, which comes out at −3.09 eV, so neither is given as a value.", "Within 1.5 eV of the Fermi level the density of states, per eV and atom and averaged over about 0.1 eV, is highest (4.21) at −0.95 eV. It stays above half of that from −1.08 to −0.68 eV. Within 1.5 eV of the Fermi level it is lowest (0.12) at +0.05 eV.", "The remaining notes are on the crystal's structure and ground state.", "Its volume ends 7% larger than in the measured structure from which it began, which is beyond the usual error.", "A distortion to a lower symmetry strains the crystal by up to 1.4%, which is averaged out in the structure that is given.", "Spin–orbit coupling takes the ground state's density of states at the Fermi level from 0.13 to 0.18 per eV per atom.", "The search for the ground state also went on from the structure and moments of another calculation of this crystal, which had ended lower than its usual starts, and whose times aren't counted here. That calculation began from its own structure, in space group R-3m, which may have been a measured one."]}, "run_times": {"this_property": ["Our DFT code, r²SCAN single point with density of states (2 atoms, 10×10×10 k-mesh, 19×19×19 k-mesh for the density of states, spin-polarised): 33 s on 4 vCPUs (Intel Xeon)."]}}